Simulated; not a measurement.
{"formula": "SrCu2O2", "space_group": "I4_1/amd", "property": "relaxed structure and ground state", "method": {"name": "LDA", "program": "dft", "in_general": "The crystal is relaxed with density functional theory in a plane-wave PAW code, using LDA, the local density approximation, with spin. DFT starts from a learned potential's guess (PET-MAD or PET-OMat) where that lies near the starting structure, and from the starting structure too where the guess goes far. A few collinear magnetic orders are tried wherever a moment survives, and the relaxation keeps the starting symmetry unless such an order lowers it. All this is at 0 K, for perfectly ordered crystals, without zero-point energy, spin–orbit coupling, a Hubbard U or long-range dispersion forces.", "caveats": ["Its PAW files were made for PBE, and in tests two programs' LDA formation energies typically differed by 0.01 eV per atom, and by 0.02 in oxides."]}, "values": {"volume_Å3_per_atom": 13.7, "density_g_per_cm3": 5.98, "formation_energy_eV_per_atom": -1.579, "band_gap_eV": 1.69, "least_direct_gap_eV": 1.69, "magnetic_order": "none"}, "structure": {"origin_choice": 2, "cell": {"a": 5.328, "c": 9.653}, "sites": [["Sr", "4a", 0, 0.75, 0.125], ["Cu", "8d", 0, 0, 0.5], ["O", "8e", 0, 0.25, 0.1239]], "relaxed_in": "LDA", "starting_structure": "a calculated one from the Materials Project", "before_relaxation": {"space_group": "I4_1/amd", "origin_choice": 2, "cell": {"a": 5.451, "c": 9.829}, "sites": [["Sr", "4a", 0, 0.75, 0.125], ["Cu", "8d", 0, 0, 0.5], ["O", "8e", 0, 0.25, 0.1248]]}}, "notes_on_the_results": {"notes": ["Relaxed SrCu₂O₂: space group I4_1/amd, 10 atoms in the primitive cell, 13.70 Å³ per atom, 5.98 g/cm³", "Neighbours: Sr has 6 O (2 at 2.40 and 4 at 2.66 Å) [SrO₆ octahedron, uneven bonds]. Cu has 2 O at 1.80 Å (180° apart) and 2 Cu at 2.66 Å. O has 2 Cu at 1.80 Å (95° apart) and 3 Sr (1 at 2.40 and 2 at 2.66 Å). The shortest Sr–Cu distance is 3.21 Å and Sr–Sr 3.59 Å.", "Formation energy: −1.579 eV per atom, from fcc Sr (space group Fm-3m), fcc Cu (space group Fm-3m) and O₂ molecules.", "Magnetism: no moments survive from a start with parallel spins.", "Band gap (LDA): 1.69 eV, direct, at Γ."]}, "run_times": {"this_calculation": ["LDA single point, 2 runs (10 atoms): 8 s (75 k-points, spin-polarised) and 9 s (288 k-points) on 4 vCPUs (AMD EPYC).", "LDA relaxation (10 atoms, 75 k-points, 6 steps): 8 s on 4 vCPUs (AMD EPYC).", "LDA single point with band energies, 2 runs (10 atoms, 75 k-points): 4 s (bands at 3 k-points) and 10 s (bands at 61 k-points) on 4 vCPUs (AMD EPYC).", "Together these used 2.6 vCPU-minutes."]}}